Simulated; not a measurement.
{"formula": "AgCd2AlS4", "space_group": "I-42m", "property": "point defect", "of": {"defect": "Ag vacancy"}, "method": {"name": "DD-RSH-CAM supercell at one k-point, with the atoms held where r²SCAN left them after a search in PBEsol, and corrected for its size", "program": "VASP 6.6.1, with our DFT code for the band gap and the permittivities, and pydefect 0.10.1 for the correction"}, "notes": ["Charges from +1 to −1 were calculated, in a supercell of 48 atoms whose images lie 10.7 Å apart. There, at one mean-value k-point, away from Γ, VASP relaxed eight defect structures with PBEsol, and then, with r²SCAN, the best at each charge that the defect held. A relaxation stops, often at its first step in the second functional, once it is predicted to gain under 4 meV more in the first or 8 meV in the second, and that gain is counted. One that runs out of steps may have up to 50 meV left. The size correction (after Kumagai and Oba) uses a static permittivity of 8.3 to 8.6 by axis.", "Only the nearest neighbours are listed, so longer bonds may be left out.", "The remaining notes are on the crystal's structure and ground state.", "r²SCAN puts Cu's and Ag's filled d levels too high, so such a compound's gap is typically 0.6 to 1.1 eV too narrow, and can close."], "caution": "Some of these results are doubtful; see the notes after them.", "values": {"host_band_gap_eV": 3.13, "stable_charges": [1, -1], "further_charges_may_be_stable": true, "transition_levels": [{"charges": "+1/-1", "above_valence_band_eV": 0.69, "below_conduction_band_eV": 2.45}]}, "structure": {"cell": {"a": 5.818, "c": 10.997}, "sites": [["Ag", "2a", 0, 0, 0], ["Cd", "4d", 0, 0.5, 0.25], ["Al", "2b", 0, 0, 0.5], ["S", "8i", 0.2271, 0.2271, 0.3843]], "relaxed_in": "r²SCAN", "starting_structure": "a calculated one, made by putting other elements into a structure from the Materials Project or the Crystallography Open Database and relaxing it with the learned potential PET-OMat"}, "ground_state": {"method": "r²SCAN", "program": "our DFT code", "energy_above_hull_meV_per_atom": 0, "magnetic_order": "none"}, "notes_on_the_results": {"notes": ["VASP then ran DD-RSH-CAM on three of the defect's structures and on the perfect cell, with the atoms held. Those are the states that were stable in r²SCAN or might become so, and the hybrid hasn't tested any other charge. The valence-band top is the perfect cell's highest level, moved by r²SCAN's step from its k-point to the true top, and the gap of 3.1 eV is DD-RSH-CAM's by our DFT code. DD-RSH-CAM's share of exact exchange falls from 100% at short range to 19% at long range, which is the inverse of the crystal's electronic permittivity, and is half way between at 0.4 Å.", "As the Fermi level rises through the gap, the defect's charge goes from +1 to −1. (+1/−1) lies 0.69 eV above the valence-band top and 2.45 eV below the conduction-band bottom. It takes more than one electron at once (negative U), and there the charge 0 lies 0.21 eV higher.", "Counting from the valence-band top, the study from r²SCAN's energies, in HSE06's gap of 2.5 eV, has (+1/0) at 0.08 eV; (0/−1) at 0.23 eV. That puts (+1/0) 2.39 eV and (0/−1) 2.24 eV below HSE06's conduction-band bottom. That study's energy at a charge of 0 isn't plain r²SCAN's, whose self-interaction tends to spread a carrier. The trapped hole's energy is taken from its orbital, as calculated in the same structure without that carrier.", "At a charge of −1, its 4 nearest S (at first 2.58 Å away) move about 0.1 Å inwards. At a charge of +1, one S atom nearby moves 1.0 Å, and then has 1 S at 2.12 Å and 1 Al at 2.38 Å, while one other S atom moves 0.9 Å.", "The study in r²SCAN has these doubts, which the hybrid hasn't tested. With the Fermi level at the valence-band top, Cd on Ag's site and a distant vacancy of Cd together cost 0.6 eV less, so there this vacancy may turn into such a pair."], "on_the_method": {"known_error": "This sort of defect wasn't checked systematically, but donors' levels deeper than 0.1 eV were 0.4 eV from measured ones on average, and anion vacancies' 0.2 eV."}}, "run_times": {"this_property": ["Our DFT code, r²SCAN DFPT permittivity and Born charges with their ground state (8 atoms, 75 k-points, further k-points of its own for the field's response): 33 s on 4 vCPUs (AMD EPYC).", "Our DFT code, RPA@r²SCAN dielectric matrix at one q-point with its ground state (8 atoms, 4 k-points, 776 empty bands, 150 eV screening cutoff): 13 s on 16 vCPUs (AMD EPYC).", "Our DFT code, DD-RSH-CAM single point (8 atoms, 75 k-points): 41 s on 16 vCPUs (AMD EPYC).", "Our DFT code, DD-RSH-CAM's screened stand-in single point with band energies (8 atoms, 75 k-points, bands at 2 k-points): 58 s on 16 vCPUs (AMD EPYC).", "Our DFT code, r²SCAN single point (8 atoms, 75 k-points): 7 s on 4 vCPUs (AMD EPYC).", "Our DFT code, HSE06 single point with band energies (8 atoms, 75 k-points, bands at 2 k-points): 58 s on 16 vCPUs (AMD EPYC).", "Our DFT code, r²SCAN single point with band energies (8 atoms, 5×5×5 k-mesh, bands at 4 k-points): 8 s on 4 vCPUs (AMD EPYC).", "Our DFT code, r²SCAN DFPT Γ-point phonons, permittivity and Born charges with their ground state (8 atoms, 75 k-points, further k-points of its own for the field's response): 75 s on 4 vCPUs (Intel Xeon 6975P-C).", "pydefect, finite-size charge corrections, 12 runs: 2 to 3 s each on 4 vCPUs, summing to 25 s.", "Its runs, timed or not, include those on the perfect crystal, and the semilocal search for the defect's structures."]}}